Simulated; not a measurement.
{"formula": "C12H8Cl2CoN4", "space_group": "Fdd2", "property": "relaxed structure and formation energy", "method": {"name": "r²SCAN+rVV10", "program": "dft", "known_error": "On molecular and organic crystals with hydrogen in our tests, none with a Hubbard U, it put 14 formation energies 0.1 eV per atom below their measured enthalpies, and made volumes 5% too small, on average. Its competing phases and elements may have used one too. Put on one zero, their energies agreed within 0.13 meV per atom in nine of ten, but about one magnetic run in fifty ended in another state."}, "notes": ["The hull is built from a list of measured and predicted phases of these elements, in the same method. Most of those were relaxed by a learned potential and then loosely by DFT, which in a few left the potential's cell as it was.", "In our tests the cohesive energies of 22 transition metals missed by 0.4 eV per atom on average, and a compound carries its elements' errors in proportion.", "The formation energy leaves out zero-point energy, which matters with so much hydrogen.", "An organic compound can lie far above the hull and still keep, since its bonds change only over high barriers.", "The groups are judged by their atoms' distances, and leave out bonds to metals.", "A label such as C1 counts that element's sites, in the structure's order.", "The formation energy is relative to ferromagnetic fcc Co (lower in r²SCAN+rVV10 than its usual form), graphite, N₂ molecules, H₂ molecules and Cl₂ molecules.", "Our list of phases has no other structure of this formula, so none was compared.", "Without a U, the gap in r²SCAN+rVV10 of a compound with moments on an open d shell can be several times too narrow.", "r²SCAN+rVV10 can choose the wrong magnetic order, or give one to a crystal that really has none."], "caution": "Some of these results are doubtful; see the notes after them.", "values": {"formation_energy_eV_per_atom": -0.036, "energy_above_hull_meV_per_atom": 281, "cohesive_energy_eV_per_atom": 5.15, "band_gap_eV": 1.69, "gap_is_direct": true, "least_direct_gap_eV": 1.69, "density_g_per_cm3": 1.81, "volume_Å3_per_atom": 11.49, "magnetic_order": "ferromagnetic", "kind_of_order_is_decided_in_this_method": false, "net_moment_μB_per_formula_unit": 3.0, "covalent_groups_of_non_metals_per_formula_unit": {"C6H4N2": 2}, "dimensions_of_bonding": 1, "is_polar": true, "nearest_neighbours_Å": {"C–H": 1.08, "C–N": 1.16, "C–C": 1.38, "Co–N": 2.1, "Co–Cl": 2.43}, "neighbours": {"Co": "2 N at 2.10 Å (177° apart) and 4 Cl (2 at 2.43 and 2 at 2.47 Å) [CoN₂Cl₄ octahedron, angles 86 to 93°]", "C1 and C5": "1 H at 1.08 Å, 1 N at 1.33 to 1.34 Å and 1 C at 1.39 to 1.40 Å (N–C–C 122°)", "C2": "3 C (2 at 1.40 and 1 at 1.42 Å)", "C3": "1 N at 1.16 Å and 1 C at 1.42 Å (N–C–C 177°)", "C4 and C6": "1 H at 1.08 Å and 2 C at 1.38 to 1.40 Å (C–C–C 117 to 120°)", "N1": "2 C at 1.33 and 1.34 Å (119° apart) and 1 Co at 2.10 Å", "N2": "1 C at 1.16 Å", "H1, H2, H3 and H4": "1 C at 1.08 Å", "Cl": "2 Co at 2.43 and 2.47 Å (93° apart)"}, "shortest_distances_of_other_pairs_Å": {"Co–Co": 3.55}, "lowest_mixture_of_other_formulas": [{"formula": "NH4Cl", "space_group": "P-43m", "share_of_atoms": 0.444, "formation_energy_eV_per_atom": -0.706, "structure_is_from": "the Materials Project"}, {"formula": "C", "share_of_atoms": 0.444}, {"formula": "N2", "space_group": "P4_2/mnm", "share_of_atoms": 0.074, "formation_energy_eV_per_atom": -0.047, "structure_is_from": "the Materials Project"}, {"formula": "Co", "share_of_atoms": 0.037}], "energy_above_that_mixture_meV_per_atom": 281}, "structure": {"cell": {"a": 25.915, "b": 26.931, "c": 3.555}, "sites": [["Co", "8a", 0, 0, 0], ["C", "16b", 0.0022, 0.1111, 0.0371], ["C", "16b", 0.0149, 0.3409, 0.6165], ["C", "16b", 0.0226, 0.1974, 0.1484], ["C", "16b", 0.0676, 0.3323, 0.6734], ["C", "16b", 0.0806, 0.4194, 0.5667], ["C", "16b", 0.1004, 0.3727, 0.6439], ["N", "16b", 0.0299, 0.4274, 0.518], ["N", "16b", 0.0545, 0.2272, 0.1787], ["H", "16b", 0.0427, 0.1031, 0.9917], ["H", "16b", 0.0818, 0.2955, 0.7385], ["H", "16b", 0.1053, 0.4517, 0.5454], ["H", "16b", 0.1085, 0.1177, 0.4353], ["Cl", "16b", 0.0599, 0.0244, 0.5095]], "relaxed_in": "r²SCAN+rVV10", "before_relaxation": {"source": "a measured one from the Crystallography Open Database", "space_group": "Cc", "cell": {"a": 3.617, "b": 27.504, "c": 13.208, "beta": 97.49}, "sites": [["Co", "4a", 0, 0.1254, 0], ["C", "4a", 0.0016, 0.0169, 0.9966], ["C", "4a", 0.0393, 0.0316, 0.526], ["C", "4a", 0.1687, 0.0428, 0.6267], ["C", "4a", 0.206, 0.0407, 0.1644], ["C", "4a", 0.2524, 0.0058, 0.6954], ["C", "4a", 0.4449, 0.2531, 0.3033], ["C", "4a", 0.4501, 0.2974, 0.3463], ["C", "4a", 0.451, 0.2121, 0.3641], ["C", "4a", 0.4601, 0.2188, 0.4691], ["C", "4a", 0.4649, 0.4324, 0.9468], ["C", "4a", 0.4709, 0.2653, 0.5104], ["C", "4a", 0.4735, 0.1787, 0.5388], ["N", "4a", 0.0811, 0.0514, 0.0677], ["N", "4a", 0.4222, 0.4051, 0.882], ["N", "4a", 0.4637, 0.3029, 0.4463], ["N", "4a", 0.4894, 0.1469, 0.5926], ["H", "4a", 0.2017, 0.0767, 0.649], ["H", "4a", 0.2648, 0.0658, 0.2167], ["H", "4a", 0.3518, 0.0122, 0.7659], ["H", "4a", 0.4204, 0.4749, 0.4221], ["H", "4a", 0.4385, 0.2534, 0.2293], ["H", "4a", 0.4429, 0.1793, 0.3339], ["H", "4a", 0.4489, 0.3256, 0.2999], ["H", "4a", 0.4856, 0.27, 0.5867], ["Cl", "4a", 0.0189, 0.3499, 0.603], ["Cl", "4a", 0.4883, 0.1045, 0.8629]]}}, "measured": ["The calculation began from the structure of COD 7232981 (Heine et al., CrystEngComm, 2019, doi:10.1039/C9CE00412B)."], "notes_on_the_results": {"notes": ["DFT reaches this structure both by itself and after a learned potential has taken the relaxation's first steps. No distortion of lower symmetry was looked for, except any that an order of spins or orbitals brings, so the crystal may be unstable against one.", "The crystal's relaxation began in space group Cc with 54 atoms in the primitive cell, and ended within 0.03 Å of the higher symmetry of space group Fdd2.", "Through its 2 N and 4 Cl, Co shares edges with 2 Co. That count leaves out C.", "The strongest bonds, judged by their lengths, form chains, and the shortest contact between those is H–H at 2.36 Å. Between atoms other than H it is C–N at 3.30 Å.", "The magnetic order is undecided, since the lowest states are too close to rank with confidence.", "The band gap is direct, at the zone-boundary point k = (0.5, 0.5, 0.5). Both edges of the gap belong to the minority spin. Here k is in the reciprocal axes of the conventional cell."]}, "run_times": {"relaxation_and_ground_state": ["The learned potential PET-OMat, first guess at the structure, which DFT may not use (54 atoms): 19 s on 4 vCPUs (Intel Xeon).", "r²SCAN+rVV10 single point, 10 runs: from 13 s (54 atoms, 15 k-points, light settings) to 73 s (54 atoms, 45 k-points, spin-polarised) on 16 vCPUs (AMD EPYC), summing to 6.3 min.", "r²SCAN+rVV10 relaxation, 7 runs (54 atoms, spin-polarised): from 72 s (45 k-points, 2 steps) to 5.3 min (45 k-points, 10 steps) on 16 vCPUs (AMD EPYC), summing to 22 min.", "r²SCAN+rVV10 single point with band energies, 2 runs (54 atoms, 120 k-points, spin-polarised): 2.0 min (bands at 28 k-points) and 3.6 min (bands at 85 k-points) on 16 vCPUs (AMD EPYC).", "Together these used 9.2 vCPU-hours."]}}